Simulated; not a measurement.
{"formula": "MgCdSn2P4", "space_group": "I-4", "property": "band gap", "method": {"name": "HSE06, without phonons or spin–orbit coupling, but for the values that name the coupling", "program": "dft", "known_error": "In our tests on 150 semiconductors to which it gave 1 to 4 eV, HSE06 missed the measured gap by 0.3 eV on average, and was up to about 1 eV too narrow in ionic ones."}, "notes": ["The change that spin–orbit coupling makes to the gap is from HSE06 made self-consistent with it."], "values": {"band_gap_eV": 1.72, "gap_type": "direct", "valence_top_at": "Γ", "conduction_bottom_at": "Γ", "least_direct_gap_eV": 1.72, "band_gap_with_spin_orbit_eV": 1.7, "least_direct_gap_with_spin_orbit_eV": 1.7}, "structure": {"cell": {"a": 5.9, "c": 11.491}, "sites": [["Mg", "2a", 0, 0, 0], ["Cd", "2c", 0, 0.5, 0.25], ["Sn", "2b", 0, 0, 0.5], ["Sn", "2d", 0, 0.5, 0.75], ["P", "8g", 0.2447, 0.2529, 0.6236]], "relaxed_in": "r²SCAN+rVV10", "starting_structure": "a calculated one from the Open Quantum Materials Database"}, "ground_state": {"method": "r²SCAN+rVV10", "program": "dft", "energy_above_hull_meV_per_atom": 0, "band_gap_eV": 1.35, "band_gap_with_spin_orbit_eV": 1.34, "magnetic_order": "none"}, "run_times": {"this_property": ["HSE06 single point with band energies (8 atoms, 75 k-points, bands at 3 k-points): 36 s on 16 vCPUs (AMD EPYC).", "HSE06 single point (8 atoms, 16 k-points): 8 s on 16 vCPUs (AMD EPYC).", "HSE06+SOC single point (8 atoms, 16 k-points): 69 s on 16 vCPUs (Intel Xeon).", "Together these used 30 vCPU-minutes."]}}